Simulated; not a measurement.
{"formula": "LaOs4Sb12", "space_group": "Im-3", "property": "relaxed structure and ground state", "method": {"name": "BLYP", "program": "dft", "in_general": "The crystal is relaxed with density functional theory in a plane-wave PAW code, using BLYP, a GGA functional, with spin. DFT starts from a learned potential's guess (PET-MAD or PET-OMat) where that lies near the starting structure, and from the starting structure too where the guess goes far. A few collinear magnetic orders are tried wherever a moment survives, and the relaxation keeps the starting symmetry unless such an order lowers it. All this is at 0 K, for perfectly ordered crystals, without zero-point energy, spin–orbit coupling, a Hubbard U or long-range dispersion forces."}, "structure": {"cell": {"a": 9.626}, "sites": [["La", "2a", 0, 0, 0], ["Os", "8c", 0.25, 0.25, 0.25], ["Sb", "24g", 0, 0.1567, 0.3378]], "relaxed_in": "BLYP", "starting_structure": "a calculated one from the Materials Project", "before_relaxation": {"space_group": "Im-3", "cell": {"a": 9.366}, "sites": [["La", "2a", 0, 0, 0], ["Os", "8c", 0.25, 0.25, 0.25], ["Sb", "24g", 0, 0.1574, 0.3404]]}}, "values": {"volume_Å3_per_atom": 26.24, "density_g_per_cm3": 8.79, "formation_energy_eV_per_atom": -0.089, "band_gap_eV": 0.0, "magnetic_order": "none"}, "notes_on_the_results": {"notes": ["Relaxed LaOs₄Sb₁₂: space group Im-3, 17 atoms in the primitive cell, 26.24 Å³ per atom, 8.79 g/cm³", "Neighbours: La has 12 Sb at 3.58 Å [distorted icosahedron]. Os has 6 Sb at 2.70 Å [octahedron, angles 85 to 95°]. Sb has 2 Os at 2.70 Å (126° apart), 2 Sb at 3.02 and 3.12 Å and 1 La at 3.58 Å.", "Formation energy: −0.089 eV per atom, from double hcp La (space group P6_3/mmc), hcp Os (space group P6_3/mmc) and rhombohedral Sb (space group R-3m).", "Magnetism: no moments survive from a start with parallel spins.", "Band gap (BLYP): none, so it is a metal. Its Fermi level lies about 0.4 eV below a gap of about 0.5 eV, with 1 hole between them for every 17 atoms. The density of states at the Fermi level, averaged over about 0.1 eV, is 0.70 per eV per atom."]}, "run_times": {"this_calculation": ["BLYP single point, 4 runs (17 atoms): from 9 s (3×3×3 k-mesh, spin-polarised) to 20 s (5×5×5 k-mesh, spin-polarised, light settings) on 4 vCPUs (AMD EPYC), summing to 56 s.", "BLYP relaxation (17 atoms, 5×5×5 k-mesh, 5 steps): 10 s on 16 vCPUs (AMD EPYC).", "BLYP single point with band energies (17 atoms, 5×5×5 k-mesh, bands at 35 k-points): 17 s on 4 vCPUs (AMD EPYC).", "Together these used 7.5 vCPU-minutes."]}}